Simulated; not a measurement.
{"formula": "K2CoAgH6", "space_group": "P-3m1", "property": "electric field gradients and quadrupole couplings", "method": {"name": "r²SCAN", "program": "dft", "known_error": "In our tests on 74 crystals, 83 quadrupole couplings of various elements lay typically 10% from the measured ones, and within 25% four times in five, though small ones can be far off."}, "notes": ["The gradients are for atoms at rest. Vzz is the tensor's principal value of largest size. A coupling is the size of eQVzz/h, for the isotope's tabulated quadrupole moment Q (Stone, IAEA, INDC(NDS)-0833, 2021).", "Our tests had no ²H.", "The remaining notes are on the crystal's structure and ground state.", "The gap in r²SCAN is typically 20 to 30% too narrow, by our tests."], "values": {"sites": {"K": {"Vzz_1e21_V_per_m2": 2.48, "asymmetry": 0.0, "isotope": "39K", "quadrupole_coupling_size_MHz": 3.61, "highest_NQR_line_MHz": 1.81}, "Co": {"Vzz_1e21_V_per_m2": 1.79, "asymmetry": 0.0, "Vzz_axis": "along c", "isotope": "59Co", "quadrupole_coupling_size_MHz": 18.2, "highest_NQR_line_MHz": 3.9}, "Ag": {"Vzz_1e21_V_per_m2": -21.2, "asymmetry": 0.0}, "H": {"Vzz_1e21_V_per_m2": 0.94, "asymmetry": 0.12, "isotope": "2H", "quadrupole_coupling_size_MHz": 0.065, "highest_NQR_line_MHz": 0.051}}}, "structure": {"cell": {"a": 5.613, "c": 5.073}, "sites": [["K", "2d", "1/3", "2/3", 0.2173], ["Co", "1a", 0, 0, 0], ["Ag", "1b", 0, 0, 0.5], ["H", "6i", 0.1331, 0.8669, 0.8296]], "relaxed_in": "r²SCAN", "starting_structure": "a calculated one from the Alexandria database"}, "ground_state": {"method": "r²SCAN", "program": "dft", "energy_above_hull_meV_per_atom": 13, "magnetic_order": "none"}, "notes_on_the_results": {"notes": ["By Löwdin's projections, Co's d orbitals hold 7.99 electrons, and dxy + dx²−y² − (dxz + dyz)/2 − dz² is +0.03, with z along the axis of Vzz. These counts move charge from anions to cations, so they compare only between sites with like neighbours, and to about 0.03 electron. A positive imbalance makes Vzz more positive, but uneven p orbitals, which aren't counted, often outweigh it."]}, "run_times": {"this_property": ["r²SCAN single point with electric field gradients (10 atoms, 384 k-points): 13 s on 4 vCPUs (Intel Xeon).", "r²SCAN single point (10 atoms, 384 k-points): 17 s on 4 vCPUs (Intel Xeon).", "Together these used 2.0 vCPU-minutes."]}}